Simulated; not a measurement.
{"material": "amorphous SiO₂/largely crystalline HfO₂ with an oxide layer of 75% Ti and 25% Bi", "family": "dipole layers between amorphous silica and largely crystalline hafnia", "design": {"dopant": "Ti", "codopant": "Bi", "share": 25}, "added_cations_1e14_per_cm2": {"Bi": 1.81, "Ti": 5.44}, "method": "Learned potentials made this structure. NEP89 quenched the two films, and PET-MAD relaxed them, and then, with every mass set to 25 u, melted the middle of the stack at 5000 K, held it at 3200 K for 4.5 ps, cooled it to 1400 K in 9 ps and then to 100 K, and relaxed it. r²SCAN at 500 eV (PAW, Γ point, dipole correction) then relaxed it for up to 12 steps, towards 0.12 eV/Å. Atoms tagged 0 stayed where the potentials put them, and those tagged 2 moved as one body. The undoped stacks' and crystalline oxides' values were calculated beforehand in the DFT code, with the same PAW files. A threshold shift is the vacuum step of a blank, which is the same stack with a layer of HfO₂, less this stack's.", "check_against_measurements": "This method missed its check: for six elements, differences between mean shifts were 0.32 V off, where 0.25 was allowed and predicting no change gives 0.44. That supports a large change's direction, and not its size. The other quantities are unchecked. No measured shift was compared for Bi. Measured with Ti alone, in other stacks: about +0.25 V for 1 nm of its oxide (Maeng et al., Applied Physics Letters 96, 082905, 2010).", "limits": "There is no silicon channel, gate metal or fixed charge, and the layer was put at the interface by hand. The potentials have no explicit long-range electrostatics. PET-MAD's energies favour large dipoles more than r²SCAN's do, so it probably exaggerates differences between layers. The slab's free faces can set its gap. The melt's height is fixed by an assumed volume for each oxide, which the added thickness mostly repeats.", "note": "This is one small glass. Its step scatters from glass to glass by 0.6 to 1.2 V, depending on the layer, so only the mean of many is a prediction. A state's shares are as the DFT code divides it among the atoms, and another division would give other shares.", "zero_of_the_shifts": "The blank only adds HfO₂ to HfO₂, which should shift nothing, yet its vacuum step lies 0.26 ± 0.05 V from that of the stack with no layer, for an unknown cause. So the zero of these shifts is unsure by about that much, and those from the blank were mostly more negative than the measured ones.", "threshold_shift_of_all_cells_V": {"mean": -0.28, "standard_error": 0.057, "cells": 126, "mean_from_the_stack_with_no_layer": -0.018}, "r2SCAN": {"vacuum_step_hafnia_less_silica_eV": -1.24, "slab_gap_eV": 3.153, "highest_filled_state_shares": {"O": 0.95, "Si": 0.0, "Hf": 0.04, "Bi": 0.0, "Ti": 0.0}, "lowest_empty_state_shares": {"O": 0.18, "Si": 0.0, "Hf": 0.02, "Bi": 0.01, "Ti": 0.79}, "threshold_shift_V": 0.234, "largest_force_left_eV_per_angstrom": 0.113, "dopants": {"Bi": {"effective_coordination_number": 3.57, "oxygen_bond_angstrom": 2.222, "share_of_its_oxygens_on_Si": 0.0, "share_of_its_oxygens_on_Hf": 1.0}, "Ti": {"effective_coordination_number": 4.34, "oxygen_bond_angstrom": 1.882, "share_of_its_oxygens_on_Si": 0.46, "share_of_its_oxygens_on_Hf": 0.5}}, "Si_O_Si_bridges": 41, "oxygens_on_one_Si": 14, "O_O_bonds": 0}, "structure_from_the_learned_potentials": {"cell_angstrom": [10.5, 10.5, 29.0], "elements": "O Si O Si O O O O O O Si O Si O O O O Si O Si O O O Si O O Si O O O O Si Si Si O O Si O Si O O O O O O O Si Si Si O Si O Si Si O Si O O O O Si O Si Si O O O O O O Si O O Hf O O Hf Hf Hf Hf O Hf O O Hf O Hf Hf Hf Hf O Hf O O O Hf O O Hf Hf O O O O O O O O O O O Hf Hf O O O O O Hf O Hf Hf O Hf Hf O O O Hf O O O O O O O Hf O O O O O O O O O Bi O O Ti O Ti O Ti O Bi O O O O Ti Ti O Ti O O O", "tags": "01110011101001001010010001100110000011100011000111010000011110111111101121121222211212222111122112211222212212121121222121121112222112111112121111111111111111111111111", "positions_angstrom": [[3.092, 1.121, 7.548], [0.82, 9.37, 10.41], [5.333, 5.537, 9.769], [5.647, 9.578, 10.59], [2.183, 6.984, 5.756], [3.866, 6.94, 7.797], [1.604, 2.166, 9.581], [10.427, 8.063, 10.042], [2.566, 1.228, 11.799], [9.058, 6.115, 8.466], [3.17, 10.22, 11.606], [5.565, 9.463, 7.389], [1.804, 0.98, 8.513], [0.396, 5.447, 10.246], [3.583, 2.873, 5.734], [0.832, 9.074, 6.395], [0.429, 2.695, 12.057], [8.568, 6.41, 6.955], [1.731, 10.009, 9.226], [7.041, 9.083, 7.951], [3.903, 4.361, 8.031], [6.317, 6.673, 17.638], [1.005, 6.893, 8.068], [4.42, 4.039, 6.516], [9.868, 6.897, 6.066], [5.268, 8.163, 11.266], [5.491, 0.38, 13.097], [9.535, 0.22, 5.387], [8.294, 2.97, 8.016], [10.346, 2.388, 14.691], [4.158, 10.172, 10.284], [8.001, 0.454, 5.92], [0.483, 0.132, 6.122], [3.167, 1.306, 5.943], [6.786, 10.088, 5.182], [8.024, 4.979, 6.333], [1.794, 5.405, 11.114], [2.394, 6.744, 14.886], [5.59, 7.045, 12.338], [7.524, 7.674, 7.197], [7.779, 2.079, 5.741], [0.487, 0.898, 7.568], [6.821, 9.199, 9.54], [8.126, 4.08, 10.444], [7.997, 10.326, 7.449], [5.934, 3.531, 6.723], [3.774, 6.914, 6.153], [7.792, 2.715, 9.566], [1.75, 2.477, 11.163], [1.972, 9.118, 11.564], [7.532, 3.424, 6.665], [1.373, 5.974, 12.583], [3.947, 5.738, 8.904], [5.308, 9.598, 5.792], [4.627, 8.132, 5.441], [0.841, 7.464, 6.544], [4.285, 0.281, 5.375], [4.091, 10.013, 12.942], [6.213, 0.192, 11.642], [10.407, 0.089, 10.944], [8.912, 0.474, 11.453], [4.343, 5.45, 5.689], [10.424, 6.612, 9.24], [3.603, 5.82, 14.291], [6.169, 2.835, 9.85], [9.032, 4.127, 13.225], [2.468, 3.917, 11.258], [2.852, 6.102, 10.07], [8.343, 1.312, 10.163], [1.712, 0.873, 5.31], [9.782, 2.697, 13.2], [4.974, 1.87, 13.39], [3.78, 3.084, 21.812], [6.691, 10.068, 19.296], [8.595, 2.979, 17.383], [8.981, 8.33, 23.766], [3.818, 6.966, 19.518], [10.278, 3.079, 23.394], [2.366, 8.332, 22.293], [5.03, 3.08, 23.396], [6.501, 10.08, 22.004], [5.527, 2.228, 17.273], [0.083, 5.135, 15.256], [9.03, 6.579, 21.808], [2.062, 8.242, 16.575], [8.981, 1.332, 23.766], [10.278, 6.579, 23.394], [10.279, 10.079, 23.395], [7.615, 1.33, 22.29], [1.713, 2.988, 18.897], [4.118, 1.412, 15.997], [4.696, 3.618, 19.959], [5.147, 0.834, 19.748], [9.03, 10.079, 21.809], [3.732, 8.333, 23.769], [10.246, 3.547, 16.474], [6.09, 3.201, 15.687], [3.731, 4.836, 23.77], [2.365, 4.833, 22.294], [7.293, 6.511, 19.382], [8.917, 6.764, 18.279], [0.922, 4.83, 23.816], [3.731, 1.333, 23.769], [8.981, 4.831, 23.767], [1.253, 6.582, 22.005], [7.868, 8.362, 15.807], [9.032, 3.08, 21.808], [6.174, 8.329, 23.814], [10.365, 1.966, 19.373], [6.503, 3.079, 22.005], [1.399, 2.305, 16.883], [5.029, 10.079, 23.395], [7.854, 8.833, 13.853], [5.287, 5.502, 19.78], [6.174, 1.33, 23.817], [6.25, 4.125, 12.804], [1.252, 3.08, 22.007], [1.252, 10.082, 22.006], [7.616, 4.83, 22.291], [7.827, 1.158, 20.114], [2.365, 1.331, 22.294], [9.357, 8.253, 17.164], [2.913, 6.93, 17.812], [7.615, 8.33, 22.291], [3.546, 10.166, 19.711], [2.719, 4.514, 20.046], [2.336, 1.273, 20.099], [3.78, 10.081, 21.81], [5.029, 6.579, 23.394], [6.502, 6.579, 22.004], [3.781, 6.583, 21.81], [7.942, 4.769, 20.154], [2.527, 8.395, 20.221], [0.923, 8.33, 23.818], [3.832, 2.96, 18.273], [0.639, 9.012, 17.821], [8.494, 2.973, 19.36], [6.382, 3.079, 18.895], [0.387, 4.266, 18.227], [0.923, 1.329, 23.818], [4.914, 8.37, 15.938], [6.174, 4.829, 23.816], [7.517, 8.356, 20.18], [2.605, 9.857, 15.395], [6.318, 7.642, 13.683], [7.439, 5.662, 15.08], [2.216, 1.456, 15.04], [3.306, 9.762, 17.747], [4.218, 6.356, 12.845], [6.36, 4.419, 10.83], [5.055, 8.599, 19.456], [4.463, 10.02, 16.351], [3.429, 4.183, 14.149], [7.933, 5.536, 13.41], [4.863, 5.789, 15.32], [10.187, 10.339, 19.677], [8.812, 1.485, 12.735], [8.447, 9.565, 12.117], [6.474, 10.307, 14.231], [6.884, 6.185, 11.81], [0.464, 6.476, 14.212], [5.212, 3.492, 14.147], [8.573, 9.832, 18.262], [6.189, 6.926, 15.897], [6.003, 0.209, 17.366], [0.239, 7.847, 15.596], [9.172, 7.024, 13.51]]}, "structure_after_r2SCAN": {"cell_angstrom": [10.5, 10.5, 29.0], "elements": "O Si O Si O O O O O O Si O Si O O O O Si O Si O O O Si O O Si O O O O Si Si Si O O Si O Si O O O O O O O Si Si Si O Si O Si Si O Si O O O O Si O Si Si O O O O O O Si O O Hf O O Hf Hf Hf Hf O Hf O O Hf O Hf Hf Hf Hf O Hf O O O Hf O O Hf Hf O O O O O O O O O O O Hf Hf O O O O O Hf O Hf Hf O Hf Hf O O O Hf O O O O O O O Hf O O O O O O O O O Bi O O Ti O Ti O Ti O Bi O O O O Ti Ti O Ti O O O", "tags": "01110011101001001010010001100110000011100011000111010000011110111111101121121222211212222111122112211222212212121121222121121112222112111112121111111111111111111111111", "positions_angstrom": [[3.092, 1.121, 7.548], [0.903, 9.339, 10.409], [5.329, 5.516, 9.787], [5.79, 9.516, 10.624], [2.183, 6.984, 5.756], [3.866, 6.94, 7.797], [1.606, 2.199, 9.526], [10.487, 8.038, 10.067], [2.818, 1.241, 11.603], [9.058, 6.115, 8.466], [3.297, 10.189, 11.511], [5.565, 9.463, 7.389], [1.804, 0.98, 8.513], [0.434, 5.419, 10.228], [3.583, 2.873, 5.734], [0.832, 9.074, 6.395], [0.643, 2.592, 12.026], [8.568, 6.41, 6.955], [1.788, 10.007, 9.218], [7.041, 9.083, 7.951], [3.903, 4.361, 8.031], [6.717, 6.469, 17.556], [1.005, 6.893, 8.068], [4.42, 4.039, 6.516], [9.868, 6.897, 6.066], [5.495, 8.153, 11.417], [5.616, 0.298, 13.088], [9.535, 0.22, 5.387], [8.294, 2.97, 8.016], [10.739, 2.319, 14.652], [4.297, 10.003, 10.222], [8.001, 0.454, 5.92], [0.483, 0.132, 6.122], [3.167, 1.306, 5.943], [6.786, 10.088, 5.182], [8.024, 4.979, 6.333], [1.858, 5.394, 11.05], [2.74, 6.512, 14.841], [5.826, 6.901, 12.308], [7.524, 7.674, 7.197], [7.779, 2.079, 5.741], [0.487, 0.898, 7.568], [6.918, 9.139, 9.542], [8.198, 4.062, 10.414], [7.997, 10.326, 7.449], [5.934, 3.531, 6.723], [3.774, 6.914, 6.153], [7.868, 2.688, 9.572], [1.919, 2.474, 11.082], [2.074, 9.114, 11.544], [7.532, 3.424, 6.665], [1.54, 5.963, 12.523], [3.947, 5.738, 8.904], [5.308, 9.598, 5.792], [4.627, 8.132, 5.441], [0.841, 7.464, 6.544], [4.285, 0.281, 5.375], [4.176, 10.031, 12.873], [6.322, 0.193, 11.623], [10.512, 0.057, 10.966], [9.035, 0.472, 11.483], [4.343, 5.45, 5.689], [10.434, 6.597, 9.24], [3.911, 5.572, 14.239], [6.247, 2.793, 9.86], [9.366, 4.069, 13.181], [2.59, 3.934, 11.158], [2.866, 6.167, 10.038], [8.454, 1.319, 10.208], [1.712, 0.873, 5.31], [10.065, 2.612, 13.215], [5.221, 1.802, 13.462], [4.462, 2.847, 21.62], [7.347, 9.838, 19.135], [9.151, 2.65, 17.198], [9.663, 8.094, 23.574], [4.466, 6.743, 19.314], [10.96, 2.842, 23.202], [3.048, 8.095, 22.102], [5.712, 2.843, 23.204], [7.183, 9.843, 21.812], [6.114, 1.924, 17.229], [0.357, 5.13, 15.326], [9.712, 6.342, 21.616], [2.65, 8.043, 16.422], [9.662, 1.096, 23.574], [10.96, 6.342, 23.202], [10.961, 9.842, 23.203], [8.297, 1.093, 22.099], [2.293, 2.748, 18.824], [4.625, 1.171, 15.989], [5.36, 3.398, 19.792], [5.789, 0.642, 19.467], [9.712, 9.842, 21.617], [4.414, 8.096, 23.578], [10.753, 3.419, 16.422], [6.565, 2.989, 15.645], [4.413, 4.6, 23.578], [3.047, 4.596, 22.103], [7.885, 6.264, 19.222], [9.397, 6.517, 17.97], [1.604, 4.593, 23.624], [4.413, 1.096, 23.577], [9.663, 4.595, 23.575], [1.935, 6.345, 21.813], [8.2, 8.189, 15.726], [9.713, 2.843, 21.616], [6.856, 8.092, 23.622], [11.022, 1.559, 19.224], [7.185, 2.842, 21.814], [1.987, 2.311, 16.784], [5.711, 9.842, 23.203], [8.096, 8.64, 13.79], [5.926, 5.278, 19.646], [6.856, 1.093, 23.625], [6.554, 4.056, 12.794], [1.934, 2.843, 21.815], [1.934, 9.845, 21.814], [8.298, 4.593, 22.099], [8.481, 0.921, 19.933], [3.047, 1.094, 22.103], [9.854, 8.061, 16.941], [3.488, 6.698, 17.657], [8.297, 8.094, 22.099], [4.198, 9.928, 19.512], [3.329, 4.299, 19.888], [3.011, 1.062, 19.917], [4.462, 9.844, 21.619], [5.711, 6.342, 23.202], [7.183, 6.343, 21.812], [4.463, 6.346, 21.618], [8.589, 4.554, 19.97], [3.181, 8.166, 20.033], [1.605, 8.093, 23.626], [4.448, 2.749, 18.15], [1.181, 8.673, 17.663], [9.234, 2.764, 19.18], [7.028, 2.882, 18.743], [0.659, 3.875, 18.394], [1.605, 1.092, 23.626], [5.177, 8.015, 15.781], [6.856, 4.592, 23.624], [8.198, 8.116, 19.99], [3.113, 9.704, 15.304], [6.628, 7.354, 13.671], [7.799, 5.457, 15.015], [2.793, 1.319, 14.957], [3.92, 9.486, 17.589], [4.48, 6.15, 12.788], [6.419, 4.383, 10.805], [5.706, 8.395, 19.32], [5.074, 9.769, 16.132], [3.7, 3.952, 14.114], [8.187, 5.407, 13.301], [5.246, 5.442, 15.182], [10.827, 9.976, 19.512], [9.016, 1.442, 12.8], [8.522, 9.56, 12.107], [6.478, 10.027, 14.222], [7.1, 6.098, 11.669], [0.721, 6.406, 14.165], [5.598, 3.441, 14.221], [9.171, 9.623, 18.056], [6.559, 6.677, 15.818], [6.594, -0.113, 17.166], [0.676, 7.878, 15.315], [9.393, 6.939, 13.424]]}, "run_times": ["melt and quench of 2 cells with the learned potential PET-MAD, 64 runs (167 atoms): 2,158 to 6,281 s each on 4 vCPUs (AMD EPYC, Intel Xeon).", "r²SCAN relaxation, 128 runs (167 atoms): 103 to 1,185 s each on 16 vCPUs (AMD EPYC, Intel Xeon).", "HSE06 single point, 4 runs (167 atoms): 488 to 725 s each on 16 vCPUs (AMD EPYC, Intel Xeon)."]}